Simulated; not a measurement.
{"formula": "RbNa3Zn2Sn2", "space_group": "Pm", "property": "refractive index and optical absorption", "method": {"name": "r²SCAN by independent particles, moved to HSE06's gap, without excitons, local fields, phonons or spin–orbit coupling", "program": "dft", "known_error": "In our tests on 54 crystals with direct gaps over 1.2 eV, it missed the refractive index measured below the gap by 3% on average, while Abbe numbers were about a quarter too high, and absorption near the edge was often only half the measured."}, "caution": "The crystal's structure or ground state is in some doubt; see the notes after the results.", "values": {"refractive_index_at_long_wavelengths": 3.85, "electronic_permittivity": 14.8, "refractive_index_at_589_nm": 4.07, "refractive_index_at_589_nm_by_polarisation": {"at 25° from c": 4.45, "at 11° from a": 3.58, "along b": 4.19}, "birefringence_at_long_wavelengths": 1.074, "birefringence_at_589_nm": 0.871, "abbe_number": null, "onset_of_direct_absorption_at_1_per_μm_eV": 0.53, "onset_above_band_gap_eV": 0.33, "onset_of_direct_absorption_at_10_per_μm_eV": 1.43, "direct_absorption_at_589_nm_per_μm": 63, "efficiency_of_an_ideal_solar_cell_0.5_μm_thick_by_direct_absorption_percent": 1.4}, "structure": {"cell": {"a": 6.106, "b": 5.745, "c": 7.044, "beta": 104.14}, "sites": [["Rb", "1a", 0, 0, 0], ["Na", "1a", 0.3743, 0, 0.6638], ["Na", "1b", 0.109, 0.5, 0.3702], ["Na", "1b", 0.7527, 0.5, 0.6799], ["Zn", "2c", 0.5709, 0.2541, 0.1889], ["Sn", "1a", 0.8118, 0, 0.4675], ["Sn", "1b", 0.3352, 0.5, 0.9047]], "relaxed_in": "r²SCAN", "starting_structure": "a calculated one from the Open Quantum Materials Database"}, "ground_state": {"method": "r²SCAN", "program": "dft", "energy_above_hull_meV_per_atom": 60, "magnetic_order": "none"}, "notes_on_the_results": {"notes": ["Every transition is moved up by 0.09 eV, which makes the least direct gap 0.48 eV, as in HSE06. The band gap in HSE06 is 0.20 eV, and without phonons nothing is absorbed between the two.", "The transition across r²SCAN's least direct gap, at Γ, is weak: its Kane energy 2|p|²/m is 0.20 eV, as a mean over polarisations. The first transition at that point whose mean Kane energy is 1 eV or more lies 1.32 eV higher.", "The polarisations' onsets lie close together: their spread, from where one reaches 1 per μm to where all do, is 0.05 eV.", "Up to 7 eV, the mean ε₂, smoothed by 0.1 eV, has peaks of 3.9 at 0.8 eV and 23 at 2.0 eV.", "Light of 589 nm lies above the direct gap, so the index there is the real part of a complex one, which we haven't tested and which can change fast with the wavelength. The mean index doesn't rise from 656 nm to 486, where it is 4.77 and 3.41, so it has no Abbe number.", "Sunlight (AM1.5G) offers 69.0 mA/cm² above the band gap of 0.20 eV, of which a film 500 nm thick on a mirror, with no reflection at its front, absorbs 64.9 by direct transitions. With only the radiative loss of a perfect absorber with that gap, a film's efficiency would be 1.4%.", "The onsets share the error of HSE06's gap. In our tests on 27 semiconductors to which it gave under 1 eV, HSE06 missed the measured gap by 0.2 eV on average.", "The remaining notes are on the crystal's structure and ground state.", "In r²SCAN, a gap as narrow as this crystal's is often half the real one, or less."]}, "run_times": {"this_property": ["HSE06 single point with band energies, 4 runs (8 atoms, 80 k-points): from 42 s (bands at 5 k-points) to 68 s (bands at 6 k-points) on 16 vCPUs (Intel Xeon), summing to 3.7 min.", "r²SCAN single point with independent-particle optics (8 atoms, 126 k-points, 87 bands, k·p interpolation between the k-points): 83 s on 4 vCPUs (Intel Xeon).", "r²SCAN single point with independent-particle optics (8 atoms, 126 k-points, 1 k-point for the optics, 11 empty bands): 42 s on 4 vCPUs (Intel Xeon).", "Together these used 68 vCPU-minutes."]}}